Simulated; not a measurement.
{"formula": "C18H10Cl4N2", "space_group": "P-1", "property": "refractive index and optical absorption", "method": {"name": "r²SCAN+rVV10 by independent particles, moved to HSE06's gap, without excitons, local fields, phonons or spin–orbit coupling", "program": "dft", "known_error": "In our tests on three crystals of molecules or rare-gas atoms the refractive index was 6 to 9% too high, partly because their relaxed cells are denser than the measured ones."}, "notes": ["Local fields, which are strong in a molecule or a molecular ion, would lower the index most along its bonds, and can halve the birefringence.", "The onsets rest on HSE06's gap, which is too narrow in such crystals, and leave out excitons, which lower a real edge and so take back much of that error, or reverse it. In our two tests, that gap lay 0.3 and 0.4 eV above the measured edge of absorption.", "The remaining notes are on the crystal's structure and ground state.", "In a crystal of molecules, the gap in r²SCAN+rVV10 was typically 35 to 45% narrower than by G₀W₀ in our tests."], "structure": {"cell": {"a": 4.866, "b": 12.521, "c": 13.035, "alpha": 84.37, "beta": 88.43, "gamma": 83.02}, "sites": [["C", "2i", 0.0111, 0.3493, 0.4056], ["C", "2i", 0.0186, 0.9426, 0.6244], ["C", "2i", 0.0696, 0.2462, 0.3689], ["C", "2i", 0.0815, 0.8393, 0.5888], ["C", "2i", 0.1845, 0.039, 0.3021], ["C", "2i", 0.1887, 0.6327, 0.5196], ["C", "2i", 0.2449, 0.0721, 0.0338], ["C", "2i", 0.2755, 0.2249, 0.2927], ["C", "2i", 0.2812, 0.2714, 0.8285], ["C", "2i", 0.2881, 0.8176, 0.5128], ["C", "2i", 0.297, 0.1994, 0.9174], ["C", "2i", 0.3331, 0.1234, 0.2595], ["C", "2i", 0.3407, 0.7167, 0.4789], ["C", "2i", 0.378, 0.6989, 0.0053], ["C", "2i", 0.3997, 0.6261, 0.0936], ["C", "2i", 0.4302, 0.3597, 0.824], ["C", "2i", 0.4677, 0.214, -0.0002], ["C", "2i", 0.4523, 0.8984, 0.8235], ["H", "2i", 0.127, 0.4137, 0.373], ["H", "2i", 0.1326, 1.0078, 0.5923], ["H", "2i", 0.1768, 0.0012, 0.0766], ["H", "2i", 0.2315, 0.9589, 0.276], ["H", "2i", 0.2314, 0.5536, 0.4914], ["H", "2i", 0.2793, 0.8524, 0.8175], ["H", "2i", 0.3913, 0.2901, 0.2614], ["H", "2i", 0.4061, 0.8822, 0.4823], ["H", "2i", 0.3702, 0.9838, 0.8188], ["H", "2i", 0.5011, 0.7008, 0.4213], ["N", "2i", 0.1604, 0.1104, 0.941], ["N", "2i", 0.4309, 0.1296, 0.0731], ["Cl", "2i", 0.0765, 0.2497, 0.729], ["Cl", "2i", 0.1694, 0.6795, 0.9059], ["Cl", "2i", 0.2148, 0.5176, 0.1021], ["Cl", "2i", 0.3998, 0.455, 0.7196]], "relaxed_in": "r²SCAN+rVV10", "starting_structure": "a measured one from the Crystallography Open Database"}, "values": {"refractive_index_at_long_wavelengths": 1.9, "electronic_permittivity": 3.6, "refractive_index_at_589_nm": 1.97, "refractive_index_at_589_nm_by_polarisation": {"at 29° from a": 1.81, "at 18° from c": 1.99, "at 29° from b": 2.11}, "birefringence_at_long_wavelengths": 0.261, "birefringence_at_589_nm": 0.301, "abbe_number": 15, "onset_of_direct_absorption_at_1_per_μm_eV": 3.69, "onset_above_band_gap_eV": 0.01, "onset_of_direct_absorption_at_10_per_μm_eV": 4.16, "direct_absorption_at_589_nm_per_μm": 0, "efficiency_of_an_ideal_solar_cell_0.5_μm_thick_by_direct_absorption_percent": 0.6}, "ground_state": {"method": "r²SCAN+rVV10", "program": "dft", "energy_above_hull_meV_per_atom": 303, "magnetic_order": "none"}, "notes_on_the_results": {"notes": ["Every transition is moved up by 0.66 eV, which makes the least direct gap 3.69 eV, as in HSE06. That is also its band gap, to within 0.02 eV.", "The transition across r²SCAN+rVV10's least direct gap, at Γ, is forbidden or nearly so: its Kane energy 2|p|²/m is under 0.01 eV. The first transition at that point whose mean Kane energy is 1 eV or more lies 0.59 eV higher.", "Some polarisation reaches 1 per μm at 3.69 eV, and at 4.10 eV all of them do, a spread of 0.41 eV. The first polarisation lies at 42° from a and the last at 39° from a, 71° apart.", "Up to 11 eV, the mean ε₂, smoothed by 0.1 eV, has peaks of 6.9 at 4.8 eV, 1.4 at 7.3 eV and 1.8 at 8.0 eV."]}, "run_times": {"this_property": ["HSE06 single point with band energies (68 atoms, 8 k-points, bands at 4 k-points): 62 s on 32 vCPUs (Intel Xeon).", "r²SCAN+rVV10 single point with independent-particle optics (68 atoms, 24 k-points, 299 bands, k·p interpolation between the k-points): 2.6 min on 16 vCPUs (Intel Xeon).", "r²SCAN+rVV10 single point with independent-particle optics (68 atoms, 24 k-points, 1 k-point for the optics, 99 empty bands): 24 s on 16 vCPUs (AMD EPYC).", "Together these used 81 vCPU-minutes."]}}